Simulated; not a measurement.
{"formula": "Sc3Sn", "space_group": "Pmmn", "property": "plasma frequency and Fermi velocity", "method": {"name": "r²SCAN", "program": "The DFT code and BoltzTraP2 26.3.1", "known_error": "In our tests on 28 metals, its plasma frequencies missed the measured ones by 13% in the median and were mostly too high, most of all in the magnets Fe and FeSn, at 1.7 and 2.6 times the measured."}, "notes": ["BoltzTraP2 interpolated the bands from 688 irreducible k-points. The sums over the Fermi surface are at 300 K, without spin–orbit coupling. The plasma frequency is Drude's, unscreened. All electrons are taken to have one mean free path λ, which isn't calculated. Correlations that make electrons heavier are left out.", "These are the figures of the magnetic order that is given, and can change much with that order.", "The remaining notes are on the crystal's structure and ground state.", "r²SCAN can give a metal moments that are too large, or that the real one lacks, and can choose the wrong order."], "caution": "The crystal's structure or ground state is in some doubt; see the notes after the results.", "structure": {"origin_choice": 2, "cell": {"a": 5.163, "b": 6.147, "c": 5.74}, "sites": [["Sc", "2a", 0.25, 0.25, 0.134], ["Sc", "4e", 0.25, 0.0038, 0.6458], ["Sn", "2b", 0.25, 0.75, 0.1608]], "relaxed_in": "r²SCAN", "starting_structure": "a calculated one from the Open Quantum Materials Database"}, "values": {"plasma_frequency_eV": 1.59, "rms_fermi_velocity_1e5_m_per_s": 2.37, "resistivity_times_mean_free_path_1e-16_ohm_m2": 49.5, "lowest_plasma_frequency_eV": 1.43, "highest_plasma_frequency_eV": 1.83, "resistivity_times_mean_free_path_along_best_axis_1e-16_ohm_m2": 36.9, "resistivity_times_mean_free_path_along_worst_axis_1e-16_ohm_m2": 63.0}, "ground_state": {"method": "r²SCAN", "program": "dft", "energy_above_hull_meV_per_atom": 23, "magnetic_order": "antiferromagnetic"}, "notes_on_the_results": {"notes": ["The plasma frequency is 1.83 eV along a, 1.49 along c and 1.43 along b, with a root mean square of 1.59. On their own k-mesh, these sums have 0.40 states per eV and atom at the Fermi level.", "The resistivity times λ is 36.9 × 10⁻¹⁶ Ω m² along a, 56.8 along c and 63.0 along b, with a harmonic mean of 49.5.", "The remaining notes are on the crystal's structure and ground state.", "The crystal lies 23 meV per atom above another structure of this formula, one from the Materials Project in space group P6_3/mmc."]}, "run_times": {"this_property": ["r²SCAN single point with band energies, 7 runs (16 atoms, 252 k-points, spin-polarised): from 53 s (bands at 320 k-points) to 1.7 min (bands at 273 k-points) on 16 vCPUs, summing to 8.6 min.", "BoltzTraP2, band interpolation and Boltzmann transport, 4 runs (16 atoms, 24 bands): from 5 s (48 irreducible k-points) to 11 s (688 irreducible k-points) on 4 vCPUs (AMD EPYC), summing to 29 s.", "Together these used 2.3 vCPU-hours."]}}